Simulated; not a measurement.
{"formula": "MgPd3Ag", "space_group": "C2/c", "property": "relaxed structure and formation energy", "method": {"name": "r²SCAN", "program": "dft", "known_error": "On alloys and other crystals with few anions or none in our tests, it missed measured formation enthalpies by 0.05 eV per atom and volumes by 1.5% on average. Its competing phases and elements may have used any of our builds. Put on one zero, their energies agreed within 0.13 meV per atom in nine of ten, but about one magnetic run in fifty ended in another state."}, "notes": ["A learned potential took the relaxation's first steps, and DFT finished it. No distortion of lower symmetry was looked for, except any that an order of spins or orbitals brings, so the crystal may be unstable against one.", "The hull is built from a list of measured and predicted phases of these elements, in the same method. Most of those were relaxed by a learned potential and then loosely by DFT, which in a few left the potential's cell as it was.", "In our tests the cohesive energies of 22 transition metals missed by 0.4 eV per atom on average, and a compound carries its elements' errors in proportion.", "The states at the Fermi level are averaged over about 0.1 eV.", "A label such as Pd1 counts that element's sites, in the structure's order.", "The formation energy is relative to hcp Mg, fcc Pd (ferromagnetic in r²SCAN, unlike the real metal; the moments lower that metal by about 10 meV per Pd atom) and fcc Ag.", "Our list of phases has no other structure of this formula, so none was compared."], "values": {"formation_energy_eV_per_atom": -0.36, "energy_above_hull_meV_per_atom": 28, "cohesive_energy_eV_per_atom": 3.74, "band_gap_eV": 0.0, "states_at_fermi_level_per_eV_per_atom": 0.32, "unenhanced_sommerfeld_coefficient_mJ_per_K2_per_mol_of_atoms": 0.76, "density_g_per_cm3": 9.59, "volume_Å3_per_atom": 15.64, "magnetic_order": "none", "dimensions_of_bonding": 3, "is_polar": false, "nearest_neighbours_Å": {"Mg–Pd": 2.75, "Pd–Ag": 2.76}, "neighbours": {"Mg": "9 Pd at 2.75 to 2.83 Å and 3 Ag (2 at 2.87 and 1 at 2.90 Å) [cuboctahedron]", "Pd1": "2 Mg at 2.76 Å, 3 Ag (2 at 2.78 and 1 at 2.83 Å) and 7 Pd at 2.78 to 2.87 Å [cuboctahedron]", "Pd2": "4 Ag (2 at 2.78 and 2 at 2.80 Å), 4 Mg (2 at 2.80 and 2 at 2.82 Å) and 4 Pd (1 at 2.83, 1 at 2.84 and 2 at 2.87 Å) [cuboctahedron]", "Pd3": "3 Mg (2 at 2.75 and 1 at 2.83 Å), 2 Ag at 2.76 Å and 7 Pd at 2.80 to 2.87 Å [cuboctahedron]", "Ag": "9 Pd at 2.76 to 2.83 Å and 3 Mg (2 at 2.87 and 1 at 2.90 Å) [cuboctahedron]"}, "lowest_mixture_of_other_formulas": [{"formula": "MgPd3", "space_group": "I4/mmm", "share_of_atoms": 0.533, "formation_energy_eV_per_atom": -0.471, "structure_is_from": "the Materials Project"}, {"formula": "PdAg3", "space_group": "P4/mmm", "share_of_atoms": 0.267, "formation_energy_eV_per_atom": -0.075, "structure_is_by_analogy": true}, {"formula": "MgPd2", "space_group": "Pnma", "share_of_atoms": 0.2, "formation_energy_eV_per_atom": -0.587, "structure_is_from": "the Materials Project"}], "energy_above_that_mixture_meV_per_atom": 28}, "structure": {"cell": {"a": 4.782, "b": 14.237, "c": 4.787, "beta": 106.34}, "sites": [["Mg", "4e", 0, 0.147, 0.25], ["Pd", "4e", 0, 0.55, 0.25], ["Pd", "4e", 0, 0.7489, 0.25], ["Pd", "4e", 0, 0.9482, 0.25], ["Ag", "4e", 0, 0.3509, 0.25]], "relaxed_in": "r²SCAN", "before_relaxation": {"source": "a calculated one from the Alexandria database", "space_group": "C2/c", "cell": {"a": 4.845, "b": 14.332, "c": 4.842, "beta": 106.7}, "sites": [["Mg", "4e", 0, 0.1468, 0.25], ["Pd", "4e", 0, 0.5501, 0.25], ["Pd", "4e", 0, 0.749, 0.25], ["Pd", "4e", 0, 0.9484, 0.25], ["Ag", "4e", 0, 0.3508, 0.25]]}}, "notes_on_the_results": {"notes": ["No lower state came from starting with parallel spins."]}, "run_times": {"relaxation_and_ground_state": ["The learned potential PET-MAD, first guess at the structure, which DFT may not use (10 atoms): 15 s on 4 vCPUs (AMD EPYC).", "r²SCAN single point, 2 runs (10 atoms): 16 s (240 k-points, light settings) and 17 s (60 k-points, spin-polarised) on 4 vCPUs (AMD EPYC).", "r²SCAN single point, 3 runs (10 atoms): from 8 s (240 k-points, spin-polarised, light settings) to 13 s (675 k-points) on 16 vCPUs (AMD EPYC), summing to 32 s.", "r²SCAN relaxation (10 atoms, 240 k-points, 5 steps): 14 s on 16 vCPUs (AMD EPYC).", "r²SCAN single point with band energies (10 atoms, 320 k-points, bands at 465 k-points): 17 s on 16 vCPUs (AMD EPYC).", "Together these used 20 vCPU-minutes."]}}